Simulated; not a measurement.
{"formula": "Y3Sc2Al3O12", "space_group": "Ia-3d", "property": "vacancy", "of": {"defect": "Y vacancy", "charge": 0}, "method": {"name": "r²SCAN supercell, relaxed in a fixed cell", "program": "dft", "known_error": "In 25 pure metals the vacancy's energy was 0.3 eV from the measured one on average and up to 1.1 eV off, and five vacancies other than O's in compounds with a gap were 0.2 to 1.1 eV too low; no alloy or metallic compound was checked, and of magnetic compounds only two oxides, whose O vacancies were 0.3 and 0.9 eV too high."}, "notes": ["It is in a supercell of 80 atoms that repeats every 10.7 Å.", "In the compound the chemical potential of Y is at most its element's, and wherever it is lower, the vacancy costs less by as much.", "Only the neutral defect was calculated, though in a crystal with a gap a charged one may cost less.", "The remaining notes are on the crystal's structure and ground state.", "The gap in r²SCAN is typically 20 to 30% too narrow, by our tests."], "caution": "Some of these results are doubtful; see the notes after them.", "structure": {"cell": {"a": 12.333}, "sites": [["Y", "24c", 0.125, 0, 0.25], ["Sc", "16a", 0, 0, 0], ["Al", "24d", 0.375, 0, 0.25], ["O", "96h", 0.0315, 0.0568, 0.6568]], "relaxed_in": "r²SCAN", "starting_structure": "a calculated one from the Materials Project"}, "values": {"formation_energy_with_its_atom_put_in_its_element_eV": 15.16, "the_same_with_no_atom_moved_eV": 16.18, "element_as": "hcp Y (space group P6_3/mmc, ferromagnetic in r²SCAN, unlike the real metal; the moments lower that metal by about 40 meV per Y atom)", "change_of_net_moment_muB": 3.0}, "ground_state": {"method": "r²SCAN", "program": "dft", "energy_above_hull_meV_per_atom": 0, "magnetic_order": "none"}, "notes_on_the_results": {"notes": ["Relaxing moves the nearest atoms: 8 O by 0.17 Å outwards.", "The crystal's gap in r²SCAN is 4.96 eV, and the vacancy leaves 3.0 empty states in it, about 0.4 eV above the valence band (from 0.0 to 0.6 eV in this cell).", "Many real oxides, nitrides and halides trap a hole on one or two anions beside a cation's vacancy, and a functional without exact exchange tends to spread it. So such a vacancy's empty levels may lie much deeper in the gap, and nothing here shows that it is a shallow acceptor.", "A learned potential (PET-OMat) gave DFT its first guess. It also pushed the atoms around this vacancy to look for other minima, and the lowest that it reached in that way led DFT to a higher form. Six further starting structures for DFT had a new bond between two of the vacancy's anions, or one anion moved into the empty site. Those gave no clearly lower form. Also relaxed: the same site from a pushed guess, 0.05 eV higher (its largest move is O's 0.77 Å and its shortest new contact is O–O at 1.47 Å); the same site from a starting structure with bonded anions, 0.38 eV higher (its largest move is O's 0.80 Å and its shortest new contact is O–O at 1.51 Å); the same site from a starting structure with an anion in the empty site, 0.58 eV higher (its largest move is O's 1.71 Å, its shortest new contact is O–O at 1.37 Å and its highest filled level lies about 0.4 eV above the valence band); the same site from a starting structure with bonded anions, 0.92 eV higher; the same site from a starting structure with bonded anions, 1.10 eV higher."]}, "run_times": {"this_property": ["The learned potential PET-OMat, relaxations of a supercell with a vacancy (79 atoms, 1 defect position): 61 s on 16 vCPUs (Intel Xeon).", "r²SCAN relaxation in a fixed cell, 17 runs (2×2×2 k-mesh): from 17 s (79 atoms, 5 steps) to 1.8 min (79 atoms, spin-polarised, 10 steps) on 16 vCPUs (AMD EPYC), summing to 15 min.", "r²SCAN single point, 22 runs: from 9 s (80 atoms, 3×3×3 k-mesh) to 58 s (79 atoms, 2×2×2 k-mesh, spin-polarised) on 16 vCPUs, summing to 12 min.", "r²SCAN single point (80 atoms, 2×2×2 k-mesh): 18 s on 4 vCPUs (Intel Xeon 6975P-C).", "Together these used 7.3 vCPU-hours.", "Its runs, timed or not, include those on the perfect crystal, but not any shared ones behind its element's energy."]}}